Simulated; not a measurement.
{"material": "amorphous ZrO₂ on In₂AsP", "family": "amorphous insulators on silicon, germanium and other cubic channels", "design": {"channel": "In2AsP", "host": "Zr", "guest": null, "share": 0.4, "nitrogen": 0}, "what": "one periodic stack of amorphous ZrO₂ and In₂AsP(001), with two interfaces", "formula": "In48Zr48As20O108P20", "method": "A stack is periodic, with two abrupt interfaces on In₂AsP(001), and has no native oxide, interlayer, hydrogen or fixed charge. Both of the channel's faces end in In. The insulator has just enough extra anions to take the electrons of the faces' cut bonds. The channel is an unstrained, ordered cell of eight atoms, and not a random alloy. The insulator was melted and quenched between the faces by the learned potential PET-MAD, with every mass set to 25 u, under restraints that keep the channel whole, its back bonds free of anions, the anions apart and the film unpolarised. Then r²SCAN relaxed it for up to about eight steps at one k-point, with the channel's inner planes held, and lined up the two sides by the potentials at their atoms. The insulator's edges are medians over 6 cells of the glass alone, which PET-MAD quenched and r²SCAN relaxed. They are from PBE0 with 1/ε∞ of exact exchange, in one snapshot of PET-MAD's zero-point and 300 K vibrations. The channel's edges are HSE06's at r²SCAN's lattice, with the valence edge raised as spin–orbit coupling raises r²SCAN's. The code is our DFT code, but for the channel's lattice and spin–orbit shift and the glass's ε∞, which are VASP's.", "check_against_measurements": {"summary": "This method failed its check, against internal photoemission from one group on 12 channels and photoemission from seven groups on silicon. Between channels, a change in the insulator's conduction edge over the channel's valence edge was 0.68 eV off (root mean square), where 0.5 was allowed and predicting no change gives 0.70. A change of insulator was 0.69 eV off for electrons, against 0.64, and 0.87 for holes, against 0.92. Without silica, both were about twice as far off as predicting no change. Against internal photoemission, the conduction edges of insulators other than silica lay 0.5 eV too low on silicon, on average, and 0.5 eV too high on germanium. Barriers for holes were 0.7 eV too high on average, and Al₂O₃'s and HfO₂'s on silicon 0.9 to 2.3 eV too high. Nine of the alloy channels weren't compared, SiGe among them. The channel's gap, which the barrier for electrons subtracts, is unchecked, as are the density, the permittivity and the bonds.", "properties": {}}, "caveats": ["The potential feels no long-range field, and it sets where the ions near the interface end up, and so the interface's dipole. Melting eight pairs again in r²SCAN moved their mean barriers by up to 0.7 eV, and the standard errors leave that out.", "A stack has a gap if r²SCAN gives it over 0.3 eV at its one k-point. The others are averaged in, and the mean is unsound if they are the majority.", "By our own rule, a cell is partly crystallised if its cations' strongest Bragg peak is over half a perfect crystal's. Glassy ones have 0.15 to 0.4 of it, and some lie between.", "The hybrid's gaps of these glasses can miss those of real films by about 2 eV either way. Silica's is 9.9 eV against a measured 8.9 (Afanas'ev and Stesmans, 2000)."], "this_stack": {"electron_barrier_ev": 2.334, "hole_barrier_ev": 2.371, "r2scan_gap_at_one_k_point_ev": 1.476}, "mean_of_all_stacks": {"electron_barrier_ev": 2.43, "hole_barrier_ev": 2.275, "percent_with_a_gap": 100.0}, "partly_crystallised": false, "strongest_bragg_peak_of_the_cations": 0.338, "mean_atom_of_the_channel_faces": {"bonds_to_insulator_anions": 2.562, "bonds_to_insulator_cations": 0.0, "bonds_along_the_face": 0.0, "share_with_under_four_bonds": 0.062}, "largest_force_left_ev_angstrom": 0.462, "quench_ps": 13.8, "structure_from_learned_potential": {"lattice_angstrom": [[12.012, 0.0, 0.0], [0.0, 12.012, 0.0], [0.0, 0.0, 31.583]], "sites_fractional": [["In", 0.9661, 0.9748, 0.4672], ["In", 0.222, 0.261, 0.4798], ["In", 0.0083, 0.4794, 0.4841], ["In", 0.2769, 0.7546, 0.4681], ["In", 0.5035, 0.0064, 0.4848], ["In", 0.7534, 0.2448, 0.4879], ["In", 0.5469, 0.5321, 0.4869], ["In", 0.7504, 0.7668, 0.4704], ["P", 0.1183, 0.3784, 0.4264], ["As", 0.3725, 0.1324, 0.4336], ["P", 0.1288, 0.8749, 0.4307], ["As", 0.3987, 0.6159, 0.4261], ["P", 0.6396, 0.3835, 0.4346], ["As", 0.8694, 0.1356, 0.4276], ["P", 0.6215, 0.8909, 0.4274], ["As", 0.8833, 0.6224, 0.4335], ["In", 0.0042, 0.25, 0.3788], ["In", 0.2511, 0.008, 0.3826], ["In", 0.0044, 0.7468, 0.3818], ["In", 0.2508, 0.5028, 0.3809], ["In", 0.5078, 0.2564, 0.3858], ["In", 0.7458, 0.0042, 0.3791], ["In", 0.5105, 0.756, 0.3798], ["In", 0.7502, 0.5041, 0.3827], ["P", 0.125, 0.125, 0.3328], ["As", 0.375, 0.375, 0.3328], ["P", 0.125, 0.625, 0.3328], ["As", 0.375, 0.875, 0.3328], ["P", 0.625, 0.125, 0.3328], ["As", 0.875, 0.375, 0.3328], ["P", 0.625, 0.625, 0.3328], ["As", 0.875, 0.875, 0.3328], ["In", 0.004, 0.0, 0.2852], ["In", 0.246, 0.25, 0.2852], ["In", 0.004, 0.5, 0.2852], ["In", 0.246, 0.75, 0.2852], ["In", 0.504, 0.0, 0.2852], ["In", 0.746, 0.25, 0.2852], ["In", 0.504, 0.5, 0.2852], ["In", 0.746, 0.75, 0.2852], ["P", 0.125, 0.375, 0.2377], ["As", 0.375, 0.125, 0.2377], ["P", 0.125, 0.875, 0.2377], ["As", 0.375, 0.625, 0.2377], ["P", 0.625, 0.375, 0.2377], ["As", 0.875, 0.125, 0.2377], ["P", 0.625, 0.875, 0.2377], ["As", 0.875, 0.625, 0.2377], ["In", 0.004, 0.25, 0.1902], ["In", 0.246, 0.0, 0.1902], ["In", 0.004, 0.75, 0.1902], ["In", 0.246, 0.5, 0.1902], ["In", 0.504, 0.25, 0.1902], ["In", 0.746, 0.0, 0.1902], ["In", 0.504, 0.75, 0.1902], ["In", 0.746, 0.5, 0.1902], ["P", 0.125, 0.125, 0.1426], ["As", 0.375, 0.375, 0.1426], ["P", 0.125, 0.625, 0.1426], ["As", 0.375, 0.875, 0.1426], ["P", 0.625, 0.125, 0.1426], ["As", 0.875, 0.375, 0.1426], ["P", 0.625, 0.625, 0.1426], ["As", 0.875, 0.875, 0.1426], ["In", 0.0042, 0.0022, 0.096], ["In", 0.2489, 0.2496, 0.0923], ["In", 0.0126, 0.4907, 0.0946], ["In", 0.2539, 0.7422, 0.0957], ["In", 0.5112, 0.0006, 0.0933], ["In", 0.7479, 0.2454, 0.0924], ["In", 0.5023, 0.5012, 0.095], ["In", 0.7509, 0.744, 0.0954], ["P", 0.1261, 0.3705, 0.0416], ["As", 0.3934, 0.1363, 0.0448], ["P", 0.1293, 0.8721, 0.0535], ["As", 0.376, 0.6199, 0.0439], ["P", 0.6254, 0.3806, 0.0485], ["As", 0.8847, 0.1218, 0.0426], ["P", 0.6378, 0.8712, 0.0459], ["As", 0.8774, 0.6123, 0.0482], ["In", 0.9796, 0.2725, 0.9902], ["In", 0.255, 0.9951, 0.0111], ["In", 0.0277, 0.726, 0.0095], ["In", 0.2548, 0.4891, 0.9922], ["In", 0.5034, 0.2846, 0.9944], ["In", 0.7987, 0.9497, 0.0012], ["In", 0.5109, 0.7496, 0.0007], ["In", 0.7378, 0.5077, 0.9979], ["Zr", 0.1843, 0.8158, 0.6444], ["O", 0.1278, 0.1847, 0.6046], ["O", 0.6901, 0.0688, 0.604], ["O", 0.8673, 0.3761, 0.5114], ["O", 0.4862, 0.3048, 0.8699], ["Zr", 0.2346, 0.2324, 0.8197], ["O", 0.8214, 0.3553, 0.9802], ["O", 0.8148, 0.1165, 0.5284], ["Zr", 0.2501, 0.1168, 0.9173], ["Zr", 0.1088, 0.6308, 0.7173], ["O", 0.8521, 0.8863, 0.5047], ["Zr", 0.27, 0.5108, 0.7856], ["O", 0.9169, 0.154, 0.6681], ["Zr", 0.5215, 0.679, 0.7429], ["Zr", 0.8475, 0.1195, 0.7318], ["O", 0.1113, 0.8649, 0.7999], ["O", 0.0054, 0.4118, 0.6058], ["O", 0.0355, 0.7677, 0.6111], ["Zr", 0.3158, 0.5559, 0.6523], ["O", 0.9746, 0.0261, 0.747], ["O", 0.6107, 0.9401, 0.54], ["O", 0.5031, 0.0216, 0.7388], ["O", 0.2737, 0.4209, 0.8415], ["O", 0.1615, 0.1537, 0.7707], ["O", 0.5553, 0.4097, 0.5373], ["Zr", 0.7668, 0.1896, 0.6398], ["Zr", 0.7235, 0.7465, 0.8322], ["O", 0.3165, 0.2695, 0.5761], ["O", 0.1548, 0.649, 0.9751], ["Zr", 0.1218, 0.9572, 0.7374], ["O", 0.7103, 0.1547, 0.8779], ["O", 0.2654, 0.3426, 0.7672], ["O", 0.8838, 0.1932, 0.9349], ["O", 0.2314, 0.6563, 0.8296], ["O", 0.9174, 0.9957, 0.6036], ["O", 0.8956, 0.688, 0.8384], ["O", 0.5859, 0.1792, 0.4992], ["O", 0.2582, 0.5436, 0.7177], ["Zr", 0.8337, 0.6484, 0.731], ["O", 0.7014, 0.7106, 0.7681], ["Zr", 0.0509, 0.0659, 0.6393], ["O", 0.0661, 0.2993, 0.8349], ["O", 0.4128, 0.6012, 0.7891], ["O", 0.5642, 0.7451, 0.855], ["O", 0.6232, 0.6909, 0.5068], ["O", 0.432, 0.6545, 0.6866], ["O", 0.3607, 0.2124, 0.6976], ["Zr", 0.4667, 0.2644, 0.5302], ["Zr", 0.7597, 0.3127, 0.9235], ["Zr", 0.4618, 0.7976, 0.6481], ["O", 0.5232, 0.7805, 0.9347], ["O", 0.3173, 0.7158, 0.6227], ["O", 0.2129, 0.5236, 0.5878], ["Zr", 0.5348, 0.1566, 0.8827], ["O", 0.7955, 0.3317, 0.6798], ["Zr", 0.416, 0.9822, 0.7956], ["O", 0.5671, 0.7138, 0.6048], ["Zr", 0.6001, 0.4167, 0.6004], ["Zr", 0.784, 0.9787, 0.5559], ["O", 0.3691, 0.8823, 0.9832], ["O", 0.1712, 0.0841, 0.6901], ["Zr", 0.9324, 0.3889, 0.7065], ["O", 0.4405, 0.4614, 0.6201], ["O", 0.4202, 0.617, 0.533], ["O", 0.9271, 0.8396, 0.9775], ["O", 0.3669, 0.1314, 0.8237], ["Zr", 0.6077, 0.636, 0.9096], ["O", 0.7645, 0.1951, 0.7846], ["O", 0.7965, 0.4861, 0.738], ["O", 0.9683, 0.5535, 0.6989], ["O", 0.779, 0.9088, 0.8468], ["O", 0.2241, 0.9436, 0.9169], ["Zr", 0.9065, 0.8086, 0.9152], ["O", 0.9722, 0.7139, 0.756], ["O", 0.2618, 0.3763, 0.6489], ["Zr", 0.728, 0.6586, 0.6166], ["O", 0.1912, 0.6158, 0.4969], ["Zr", 0.6467, 0.9599, 0.7053], ["O", 0.9579, 0.6499, 0.9283], ["O", 0.7868, 0.9505, 0.9351], ["O", 0.7111, 0.5832, 0.8525], ["O", 0.1515, 0.3814, 0.5293], ["O", 0.4186, 0.0651, 0.9161], ["O", 0.186, 0.1241, 0.5181], ["O", 0.6133, 0.6156, 0.9751], ["Zr", 0.7246, 0.0505, 0.818], ["O", 0.6995, 0.131, 0.6931], ["O", 0.7551, 0.3236, 0.5974], ["O", 0.3599, 0.3761, 0.4986], ["O", 0.3801, 0.1063, 0.6269], ["O", 0.1757, 0.9677, 0.6061], ["O", 0.4592, 0.8085, 0.7835], ["O", 0.1817, 0.1202, 0.9725], ["Zr", 0.058, 0.6956, 0.8156], ["Zr", 0.8928, 0.8543, 0.6423], ["Zr", 0.5017, 0.7677, 0.544], ["O", 0.736, 0.4908, 0.9257], ["Zr", 0.3785, 0.0397, 0.6934], ["O", 0.8025, 0.9424, 0.6823], ["O", 0.3907, 0.3859, 0.9609], ["O", 0.0811, 0.3315, 0.6924], ["Zr", 0.2008, 0.2463, 0.7194], ["O", 0.5274, 0.9772, 0.6571], ["O", 0.5612, 0.0396, 0.8325], ["O", 0.8079, 0.7156, 0.6738], ["O", 0.7834, 0.8127, 0.5954], ["O", 0.4657, 0.5591, 0.8864], ["Zr", 0.283, 0.5138, 0.5283], ["O", 0.5307, 0.2465, 0.5904], ["O", 0.4446, 0.885, 0.5895], ["O", 0.076, 0.7733, 0.8776], ["O", 0.7379, 0.9913, 0.7593], ["O", 0.2317, 0.4961, 0.9208], ["Zr", 0.1145, 0.392, 0.8865], ["O", 0.3087, 0.7308, 0.9029], ["O", 0.4025, 0.8475, 0.5013], ["O", 0.2937, 0.9845, 0.7502], ["O", 0.5797, 0.8018, 0.6999], ["O", 0.8979, 0.1131, 0.8385], ["O", 0.7115, 0.5322, 0.572], ["Zr", 0.4036, 0.2825, 0.6382], ["O", 0.0504, 0.5448, 0.8678], ["Zr", 0.6549, 0.4255, 0.7018], ["O", 0.3258, 0.8929, 0.6696], ["O", 0.5675, 0.5208, 0.7382], ["O", 0.763, 0.7246, 0.9041], ["O", 0.4177, 0.0859, 0.5428], ["Zr", 0.8603, 0.5588, 0.8837], ["O", 0.1615, 0.7915, 0.7114], ["Zr", 0.9027, 0.2682, 0.8187], ["O", 0.662, 0.5254, 0.6526], ["Zr", 0.1586, 0.3506, 0.5945], ["O", 0.9904, 0.9564, 0.8936], ["Zr", 0.0429, 0.6028, 0.5986], ["Zr", 0.2568, 0.0944, 0.572], ["O", 0.9814, 0.5593, 0.5411], ["O", 0.9349, 0.2781, 0.7549], ["O", 0.0405, 0.9187, 0.6728], ["Zr", 0.1421, 0.9308, 0.8598], ["O", 0.8842, 0.5841, 0.6133], ["O", 0.0438, 0.3534, 0.9378], ["Zr", 0.394, 0.7192, 0.837], ["Zr", 0.8596, 0.4428, 0.5698], ["Zr", 0.1567, 0.6502, 0.9116], ["O", 0.1074, 0.559, 0.7775], ["O", 0.2517, 0.274, 0.8934], ["Zr", 0.3849, 0.8751, 0.9213], ["O", 0.3391, 0.8896, 0.846], ["O", 0.8526, 0.3763, 0.8671], ["O", 0.606, 0.2454, 0.9408], ["O", 0.1627, 0.0951, 0.8606], ["Zr", 0.8624, 0.063, 0.8995], ["Zr", 0.5235, 0.0351, 0.5928], ["O", 0.1485, 0.6256, 0.6538], ["O", 0.5658, 0.3223, 0.6632], ["Zr", 0.3822, 0.4177, 0.8953]]}, "structure_after_r2scan": {"lattice_angstrom": [[12.012, 0.0, 0.0], [0.0, 12.012, 0.0], [0.0, 0.0, 31.583]], "sites_fractional": [["In", 0.9675, 0.9729, 0.4692], ["In", 0.2118, 0.2523, 0.4794], ["In", 0.9995, 0.4701, 0.4838], ["In", 0.2679, 0.745, 0.4668], ["In", 0.4953, 0.9978, 0.4825], ["In", 0.7442, 0.2398, 0.4855], ["In", 0.5404, 0.5236, 0.4854], ["In", 0.7472, 0.7633, 0.4701], ["P", 0.114, 0.3752, 0.4261], ["As", 0.3665, 0.1282, 0.4336], ["P", 0.1243, 0.8709, 0.4302], ["As", 0.395, 0.6105, 0.4254], ["P", 0.6351, 0.379, 0.4338], ["As", 0.8697, 0.131, 0.4281], ["P", 0.6197, 0.8875, 0.4269], ["As", 0.8803, 0.619, 0.4339], ["In", 0.001, 0.2466, 0.3787], ["In", 0.2475, 0.004, 0.3824], ["In", 0.0003, 0.7435, 0.3817], ["In", 0.2476, 0.4998, 0.3807], ["In", 0.5038, 0.2525, 0.3857], ["In", 0.7452, 0.0024, 0.3794], ["In", 0.5077, 0.7527, 0.38], ["In", 0.7477, 0.5018, 0.3827], ["P", 0.125, 0.125, 0.3328], ["As", 0.375, 0.375, 0.3328], ["P", 0.125, 0.625, 0.3328], ["As", 0.375, 0.875, 0.3328], ["P", 0.625, 0.125, 0.3328], ["As", 0.875, 0.375, 0.3328], ["P", 0.625, 0.625, 0.3328], ["As", 0.875, 0.875, 0.3328], ["In", 0.004, 0.0, 0.2852], ["In", 0.246, 0.25, 0.2852], ["In", 0.004, 0.5, 0.2852], ["In", 0.246, 0.75, 0.2852], ["In", 0.504, 0.0, 0.2852], ["In", 0.746, 0.25, 0.2852], ["In", 0.504, 0.5, 0.2852], ["In", 0.746, 0.75, 0.2852], ["P", 0.125, 0.375, 0.2377], ["As", 0.375, 0.125, 0.2377], ["P", 0.125, 0.875, 0.2377], ["As", 0.375, 0.625, 0.2377], ["P", 0.625, 0.375, 0.2377], ["As", 0.875, 0.125, 0.2377], ["P", 0.625, 0.875, 0.2377], ["As", 0.875, 0.625, 0.2377], ["In", 0.004, 0.25, 0.1902], ["In", 0.246, 0.0, 0.1902], ["In", 0.004, 0.75, 0.1902], ["In", 0.246, 0.5, 0.1902], ["In", 0.504, 0.25, 0.1902], ["In", 0.746, 0.0, 0.1902], ["In", 0.504, 0.75, 0.1902], ["In", 0.746, 0.5, 0.1902], ["P", 0.125, 0.125, 0.1426], ["As", 0.375, 0.375, 0.1426], ["P", 0.125, 0.625, 0.1426], ["As", 0.375, 0.875, 0.1426], ["P", 0.625, 0.125, 0.1426], ["As", 0.875, 0.375, 0.1426], ["P", 0.625, 0.625, 0.1426], ["As", 0.875, 0.875, 0.1426], ["In", 0.0013, 0.0047, 0.0961], ["In", 0.246, 0.2515, 0.0923], ["In", 0.0108, 0.4916, 0.0945], ["In", 0.2523, 0.7431, 0.0957], ["In", 0.5074, 0.0028, 0.0938], ["In", 0.7439, 0.2488, 0.0926], ["In", 0.497, 0.5063, 0.0949], ["In", 0.7474, 0.7461, 0.0957], ["P", 0.121, 0.3701, 0.041], ["As", 0.3911, 0.1394, 0.0448], ["P", 0.1276, 0.8745, 0.0541], ["As", 0.3685, 0.6204, 0.0423], ["P", 0.6212, 0.3859, 0.0495], ["As", 0.8762, 0.1199, 0.043], ["P", 0.6249, 0.8672, 0.0466], ["As", 0.8726, 0.6136, 0.0493], ["In", 0.9699, 0.2693, 0.9923], ["In", 0.2559, 0.9946, 0.0118], ["In", 0.0244, 0.7284, 0.0121], ["In", 0.2457, 0.4908, 0.9908], ["In", 0.4959, 0.2917, 0.9955], ["In", 0.7858, 0.9468, 0.0044], ["In", 0.4992, 0.7511, 0.9974], ["In", 0.7301, 0.5143, 0.9985], ["Zr", 0.1701, 0.8162, 0.6409], ["O", 0.1066, 0.1699, 0.6036], ["O", 0.6694, 0.0586, 0.6012], ["O", 0.8567, 0.3703, 0.511], ["O", 0.477, 0.2973, 0.8703], ["Zr", 0.22, 0.2227, 0.817], ["O", 0.8222, 0.3656, 0.9818], ["O", 0.7979, 0.1157, 0.528], ["Zr", 0.2389, 0.106, 0.9142], ["Zr", 0.0923, 0.6309, 0.7159], ["O", 0.8459, 0.8857, 0.5041], ["Zr", 0.2466, 0.5027, 0.785], ["O", 0.8626, 0.1431, 0.6554], ["Zr", 0.5031, 0.6599, 0.7412], ["Zr", 0.8114, 0.1058, 0.7208], ["O", 0.0811, 0.8738, 0.799], ["O", 0.9926, 0.4054, 0.605], ["O", 0.0211, 0.7588, 0.6092], ["Zr", 0.2942, 0.544, 0.6528], ["O", 0.9659, 0.0485, 0.7299], ["O", 0.5975, 0.9282, 0.538], ["O", 0.4875, 0.9935, 0.7344], ["O", 0.26, 0.4096, 0.8397], ["O", 0.1521, 0.1414, 0.7672], ["O", 0.5426, 0.4029, 0.5366], ["Zr", 0.7026, 0.1922, 0.6381], ["Zr", 0.7104, 0.7323, 0.8286], ["O", 0.3026, 0.2587, 0.5779], ["O", 0.1384, 0.6438, 0.9736], ["Zr", 0.108, 0.958, 0.736], ["O", 0.6753, 0.1286, 0.8742], ["O", 0.2374, 0.336, 0.7641], ["O", 0.8519, 0.1838, 0.9376], ["O", 0.2127, 0.6526, 0.8278], ["O", 0.9091, 0.9871, 0.5999], ["O", 0.881, 0.668, 0.8319], ["O", 0.5743, 0.1738, 0.4977], ["O", 0.2358, 0.5341, 0.7169], ["Zr", 0.8216, 0.6465, 0.7277], ["O", 0.6855, 0.6976, 0.7646], ["Zr", 0.0174, 0.0821, 0.6464], ["O", 0.059, 0.283, 0.8373], ["O", 0.3922, 0.5857, 0.7882], ["O", 0.5542, 0.7286, 0.8503], ["O", 0.6176, 0.6826, 0.5039], ["O", 0.4116, 0.6376, 0.6858], ["O", 0.3536, 0.2013, 0.6971], ["Zr", 0.4571, 0.2538, 0.5299], ["Zr", 0.7483, 0.3192, 0.9281], ["Zr", 0.445, 0.778, 0.6452], ["O", 0.5035, 0.7697, 0.9296], ["O", 0.2998, 0.7013, 0.6214], ["O", 0.2027, 0.5074, 0.5893], ["Zr", 0.5005, 0.1374, 0.8687], ["O", 0.7727, 0.291, 0.6977], ["Zr", 0.4068, 0.9557, 0.7921], ["O", 0.5536, 0.6991, 0.6024], ["Zr", 0.5841, 0.4173, 0.5993], ["Zr", 0.7753, 0.9767, 0.555], ["O", 0.3584, 0.8811, 0.98], ["O", 0.1716, 0.0737, 0.6873], ["Zr", 0.9165, 0.3786, 0.7096], ["O", 0.4226, 0.4449, 0.6232], ["O", 0.4128, 0.6047, 0.5319], ["O", 0.9111, 0.833, 0.9808], ["O", 0.3596, 0.1242, 0.8245], ["Zr", 0.5957, 0.6277, 0.9073], ["O", 0.7795, 0.1814, 0.779], ["O", 0.7764, 0.487, 0.731], ["O", 0.9577, 0.5413, 0.699], ["O", 0.7626, 0.8955, 0.8414], ["O", 0.2019, 0.9348, 0.9086], ["Zr", 0.883, 0.8034, 0.9194], ["O", 0.9585, 0.7169, 0.7521], ["O", 0.238, 0.3536, 0.6527], ["Zr", 0.7159, 0.654, 0.6156], ["O", 0.1861, 0.6082, 0.4984], ["Zr", 0.6294, 0.9332, 0.7021], ["O", 0.9417, 0.645, 0.927], ["O", 0.7592, 0.936, 0.9386], ["O", 0.6982, 0.5701, 0.8513], ["O", 0.139, 0.3708, 0.5295], ["O", 0.4041, 0.0535, 0.9114], ["O", 0.1703, 0.1138, 0.5169], ["O", 0.605, 0.6188, 0.9732], ["Zr", 0.7212, 0.0403, 0.8138], ["O", 0.6558, 0.1051, 0.6898], ["O", 0.7405, 0.3301, 0.6012], ["O", 0.3484, 0.3645, 0.4996], ["O", 0.3716, 0.0932, 0.6261], ["O", 0.1739, 0.9498, 0.6014], ["O", 0.4409, 0.7886, 0.779], ["O", 0.1789, 0.107, 0.9702], ["Zr", 0.0417, 0.6974, 0.8128], ["Zr", 0.8845, 0.8524, 0.6381], ["Zr", 0.4941, 0.756, 0.5404], ["O", 0.727, 0.4945, 0.9262], ["Zr", 0.3639, 0.0255, 0.6909], ["O", 0.7902, 0.9354, 0.6805], ["O", 0.3828, 0.3904, 0.9601], ["O", 0.0373, 0.2693, 0.6882], ["Zr", 0.1879, 0.238, 0.7145], ["O", 0.5144, 0.9496, 0.6529], ["O", 0.5509, 0.029, 0.8196], ["O", 0.8002, 0.7124, 0.6711], ["O", 0.7687, 0.8073, 0.5937], ["O", 0.4478, 0.555, 0.8833], ["Zr", 0.2744, 0.5036, 0.5295], ["O", 0.523, 0.2419, 0.5903], ["O", 0.4264, 0.865, 0.5859], ["O", 0.0528, 0.7695, 0.8751], ["O", 0.7229, 0.9792, 0.7551], ["O", 0.2166, 0.4895, 0.9199], ["Zr", 0.1048, 0.3804, 0.8877], ["O", 0.2871, 0.7185, 0.9016], ["O", 0.3968, 0.8368, 0.4979], ["O", 0.2796, 0.9716, 0.7494], ["O", 0.5672, 0.7741, 0.6957], ["O", 0.8782, 0.1044, 0.8427], ["O", 0.6979, 0.5292, 0.5703], ["Zr", 0.3903, 0.2699, 0.6377], ["O", 0.0357, 0.5315, 0.869], ["Zr", 0.6417, 0.4172, 0.7021], ["O", 0.3143, 0.8782, 0.6681], ["O", 0.543, 0.4978, 0.7384], ["O", 0.7485, 0.7188, 0.8999], ["O", 0.4039, 0.0775, 0.5422], ["Zr", 0.8497, 0.5516, 0.8814], ["O", 0.1428, 0.7931, 0.7096], ["Zr", 0.8966, 0.2643, 0.8207], ["O", 0.6481, 0.5185, 0.6521], ["Zr", 0.1418, 0.3365, 0.5936], ["O", 0.9544, 0.9534, 0.8979], ["Zr", 0.031, 0.5935, 0.5978], ["Zr", 0.2391, 0.0819, 0.5713], ["O", 0.9707, 0.5523, 0.5403], ["O", 0.9409, 0.3424, 0.7674], ["O", 0.0295, 0.9204, 0.6675], ["Zr", 0.0888, 0.9384, 0.8607], ["O", 0.8711, 0.5771, 0.6119], ["O", 0.0327, 0.3301, 0.9369], ["Zr", 0.3824, 0.6979, 0.8387], ["Zr", 0.8459, 0.4387, 0.569], ["Zr", 0.1333, 0.6425, 0.91], ["O", 0.0882, 0.5608, 0.7761], ["O", 0.2452, 0.2663, 0.8934], ["Zr", 0.3644, 0.8631, 0.9173], ["O", 0.3625, 0.8719, 0.8475], ["O", 0.8413, 0.3683, 0.8679], ["O", 0.6037, 0.2613, 0.9457], ["O", 0.1479, 0.092, 0.8569], ["Zr", 0.8176, 0.0584, 0.9024], ["Zr", 0.5063, 0.0111, 0.5898], ["O", 0.1311, 0.6172, 0.6531], ["O", 0.5662, 0.3058, 0.6605], ["Zr", 0.3709, 0.4075, 0.8947]]}, "definitions": "The barrier for holes is the channel's valence edge less the insulator's, and that for electrons is the insulator's conduction edge less the channel's. By our own rule, the glass's valence edge passes over one filled level for every 20 anions, which in oxides usually puts it 0.2 to 0.7 eV under the highest, and with nitrogen can put it further. Its conduction edge passes over up to as many empty levels that are spread over fewer than ten atoms.", "run_times": ["r²SCAN and HSE06 on the channel's crystal in our DFT code (8 atoms): 118 s on 16 vCPUs (AMD EPYC).", "melt, quench and vibrations of the glass with PET-MAD, 6 runs (99 atoms): 888 to 1,535 s each on 4 vCPUs (AMD EPYC, Intel Xeon).", "r²SCAN relaxation of the glass in our DFT code, 6 runs (99 atoms): 70 to 394 s each on 16 vCPUs (AMD EPYC, Intel Xeon).", "levels of the glass in our DFT code, once with HSE06 and twice with dielectric-dependent PBE0, 6 runs (99 atoms): 195 to 486 s each on 16 vCPUs (AMD EPYC, Intel Xeon).", "melt and quench of the insulator on the channel with PET-MAD, 10 runs (244 atoms): 581 to 1,944 s each on 16 vCPUs (AMD EPYC, Intel Xeon).", "r²SCAN relaxation of the stack in our DFT code, 10 runs (244 atoms): 250 to 656 s each on 16 vCPUs (AMD EPYC, Intel Xeon)."]}